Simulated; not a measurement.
{"formula": "InTa7O19", "space_group": "P-6c2", "property": "spin–orbit splittings at the band edges", "method": {"name": "r²SCAN with spin–orbit coupling", "program": "dft", "known_error": "In our tests on 11 semiconductors with no atom heavier than tellurium, r²SCAN's split-off energies were typically 5% under the measured ones (in Carrier and Wei, arXiv:cond-mat/0403409), while its gaps are usually too narrow, and its spin splittings have had only one test against measurement (Sakano et al., arXiv:1205.3005)."}, "notes": ["The bands, and so the gap, were made self-consistent with spin–orbit coupling, with no atom moved.", "The remaining notes are on the crystal's structure and ground state.", "The gap in r²SCAN is typically 20 to 30% too narrow, by our tests."], "values": {"r²SCAN_gap_without_the_coupling_eV": 2.66, "r²SCAN_gap_with_the_coupling_eV": 2.59, "valence_top_at": "Γ", "conduction_bottom_at": "Γ", "valence_spin_splitting_meV": 0, "valence_spin_splitting_coefficient_α_eV_Å": "under 0.05", "conduction_spin_splitting_meV": 0, "conduction_spin_splitting_coefficient_α_eV_Å": "under 0.05"}, "structure": {"cell": {"a": 6.19, "c": 20.011}, "sites": [["In", "2a", 0, 0, 0], ["Ta", "2c", "1/3", "2/3", 0], ["Ta", "12l", 0.0268, 0.3324, 0.1558], ["O", "4g", 0, 0, 0.1369], ["O", "4h", "1/3", "2/3", 0.1622], ["O", "6k", 0.0493, 0.301, 0.25], ["O", "12l", 0.0987, 0.3678, 0.0553], ["O", "12l", 0.4213, 0.0876, 0.6529]], "relaxed_in": "r²SCAN", "starting_structure": "a calculated one from the Materials Project"}, "ground_state": {"method": "r²SCAN", "program": "dft", "energy_above_hull_meV_per_atom": 32, "magnetic_order": "none"}, "notes_on_the_results": {"notes": ["Without the coupling, neither edge is a threefold level that lies clear of the other bands, so no split-off energy is given.", "Spins at the valence edge: the band's two branches lie within 1 meV of each other. Near Γ they have no splitting that is linear in k, or one with a coefficient under 0.05 eV Å.", "Spins at the conduction edge: the band's two branches lie within 1 meV of each other. Near Γ they have no splitting that is linear in k, or one with a coefficient under 0.05 eV Å."]}, "run_times": {"this_property": ["r²SCAN+SOC single point with band energies (54 atoms, 32 k-points, with a search for the band edges over many further k-points): 4.5 min on 16 vCPUs (AMD EPYC)."]}}